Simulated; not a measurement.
{"formula": "C25H32F6NO2PRu", "space_group": "P1", "property": "relaxed structure and formation energy", "method": {"name": "r²SCAN+rVV10", "program": "dft", "known_error": "On molecular and organic crystals with hydrogen in our tests, none with a Hubbard U, it put 14 formation energies 0.1 eV per atom below their measured enthalpies, and made volumes 5% too small, on average. Its competing phases and elements may have used any of our builds. Put on one zero, their energies agreed within 0.13 meV per atom in nine of ten, but about one magnetic run in fifty ended in another state."}, "notes": ["The hull is built from a list of measured and predicted phases of these elements, in the same method. Most of those were relaxed by a learned potential and then loosely by DFT, which in a few left the potential's cell as it was.", "In our tests the cohesive energies of 22 transition metals missed by 0.4 eV per atom on average, and a compound carries its elements' errors in proportion.", "The formation energy leaves out zero-point energy, which matters with so much hydrogen, and in our tests those of compounds rich in N–H bonds lay 0.06 to 0.19 eV per atom below their measured enthalpies.", "The cohesive energy is relative to free atoms, and not to free molecules.", "An organic compound can lie far above the hull and still keep, since its bonds change only over high barriers.", "The groups are judged by their atoms' distances, and leave out bonds to metals.", "A label such as H1 counts that element's sites, in the structure's order.", "Our list of phases has no other structure of this formula, so none was compared.", "In a crystal of molecules, the gap in r²SCAN+rVV10 was typically 35 to 45% narrower than by G₀W₀ in our tests."], "structure": {"cell": {"a": 8.155, "b": 8.165, "c": 9.396, "alpha": 75.14, "beta": 84.36, "gamma": 80.95}, "sites": [["N", "1a", 0.0071, -0.0007, 0.0002], ["H", "1a", 0.0358, 0.9293, 0.2991], ["H", "1a", 0.0882, 0.5946, 0.208], ["H", "1a", 0.1359, 0.4316, 0.873], ["H", "1a", 0.1692, 0.1629, 0.0164], ["H", "1a", 0.1386, 0.4402, 0.6092], ["H", "1a", 0.1898, 0.0643, 0.2844], ["H", "1a", 0.2303, 0.8859, 0.2054], ["H", "1a", 0.2417, 0.656, 0.9534], ["H", "1a", 0.2533, 0.6767, 0.4227], ["H", "1a", 0.3597, 0.9028, 0.4999], ["H", "1a", 0.3645, 0.1188, 0.5683], ["H", "1a", 0.4142, 0.7813, 1.0054], ["H", "1a", 0.4908, 0.3326, 0.6445], ["H", "1a", 0.5296, 0.0049, 0.0842], ["H", "1a", 0.5734, 0.2785, 0.9062], ["H", "1a", 0.611, 0.7076, 0.3672], ["H", "1a", 0.6615, 0.5321, 0.8602], ["H", "1a", 0.6527, 0.7122, 0.179], ["H", "1a", 0.6301, 0.5837, 0.6688], ["H", "1a", 0.723, 0.8677, 0.2522], ["H", "1a", 0.7359, 0.879, 0.4994], ["H", "1a", 0.8065, 0.1915, 0.4281], ["H", "1a", 0.8241, 0.4738, 0.7362], ["H", "1a", 0.8269, 0.1866, 0.1798], ["H", "1a", 0.8423, 0.4827, 0.3324], ["H", "1a", 0.8718, 0.7148, 0.9558], ["H", "1a", 0.8846, 0.3236, 0.01], ["H", "1a", 0.9179, 0.6347, 0.4056], ["H", "1a", 0.8605, 0.2812, 0.5681], ["H", "1a", 1.016, 0.167, 0.4754], ["H", "1a", 0.9791, 0.3228, 0.1716], ["H", "1a", 0.9811, 0.8805, 0.0548], ["Ru", "1a", 0.6363, 0.9721, 0.7761], ["C", "1a", 0.0681, 0.1027, 0.0844], ["C", "1a", 0.1351, 0.9882, 0.2266], ["C", "1a", 0.1845, 0.5355, 0.7919], ["C", "1a", 0.1849, 0.5411, 0.6428], ["C", "1a", 0.2457, 0.6623, 0.8367], ["C", "1a", 0.2482, 0.6742, 0.5387], ["C", "1a", 0.3076, 0.7981, 0.7331], ["C", "1a", 0.3086, 0.8019, 0.583], ["C", "1a", 0.3712, 0.9332, 0.7818], ["C", "1a", 0.3957, 0.0925, 0.6818], ["C", "1a", 0.421, 0.9042, 0.9284], ["C", "1a", 0.4671, 0.2171, 0.7258], ["C", "1a", 0.4895, 0.0304, 0.9733], ["C", "1a", 0.5141, 0.1866, 0.872], ["C", "1a", 0.7035, 0.7337, 0.275], ["C", "1a", 0.7208, 0.573, 0.75], ["C", "1a", 0.7837, 0.7388, 0.7328], ["C", "1a", 0.7865, 0.8753, 0.6025], ["C", "1a", 0.8552, 0.7907, 0.8442], ["C", "1a", 0.861, 0.0105, 0.63], ["C", "1a", 0.8645, 0.6159, 0.309], ["C", "1a", 0.8864, 0.1722, 0.5191], ["C", "1a", 0.9039, 0.9572, 0.7818], ["C", "1a", 0.9312, 0.2424, 0.1132], ["C", "1a", 0.98, 0.0643, 0.8565], ["P", "1a", 0.4157, 0.3726, 0.2481], ["O", "1a", 0.0158, 0.2057, 0.7876], ["O", "1a", 0.9783, 0.6523, 0.1824], ["F", "1a", 0.2584, 0.3272, 0.364], ["F", "1a", 0.316, 0.3425, 0.1191], ["F", "1a", 0.3308, 0.5741, 0.2097], ["F", "1a", 0.4971, 0.1738, 0.2868], ["F", "1a", 0.5125, 0.4054, 0.3774], ["F", "1a", 0.5683, 0.4238, 0.131]], "relaxed_in": "r²SCAN+rVV10", "before_relaxation": {"source": "a measured one from the Crystallography Open Database", "space_group": "P1", "cell": {"a": 8.317, "b": 8.331, "c": 9.722, "alpha": 74.53, "beta": 84.13, "gamma": 80.88}, "sites": [["N", "1a", 0, 0, 0], ["H", "1a", 0.0439, 0.9236, 0.2749], ["H", "1a", 0.0673, 0.5781, 0.196], ["H", "1a", 0.1464, 0.4558, 0.8599], ["H", "1a", 0.1472, 0.153, 0.0283], ["H", "1a", 0.1496, 0.466, 0.6174], ["H", "1a", 0.1675, 0.0453, 0.2737], ["H", "1a", 0.2147, 0.9027, 0.1959], ["H", "1a", 0.2472, 0.665, 0.9325], ["H", "1a", 0.2561, 0.6853, 0.4464], ["H", "1a", 0.3573, 0.8958, 0.5178], ["H", "1a", 0.3703, 0.1149, 0.5874], ["H", "1a", 0.41, 0.803, 0.9903], ["H", "1a", 0.4856, 0.3177, 0.6579], ["H", "1a", 0.5148, 0.0119, 0.0629], ["H", "1a", 0.559, 0.2672, 0.8962], ["H", "1a", 0.6327, 0.707, 0.3658], ["H", "1a", 0.6369, 0.5675, 0.829], ["H", "1a", 0.6553, 0.711, 0.2046], ["H", "1a", 0.6859, 0.5771, 0.669], ["H", "1a", 0.7247, 0.8425, 0.2604], ["H", "1a", 0.7506, 0.8784, 0.5242], ["H", "1a", 0.7898, 0.2284, 0.492], ["H", "1a", 0.8101, 0.4905, 0.7839], ["H", "1a", 0.8372, 0.1821, 0.1682], ["H", "1a", 0.841, 0.5009, 0.3289], ["H", "1a", 0.8609, 0.7337, 0.9451], ["H", "1a", 0.8902, 0.3075, 0.028], ["H", "1a", 0.9099, 0.6317, 0.3859], ["H", "1a", 0.9387, 0.2406, 0.5708], ["H", "1a", 0.9619, 0.1433, 0.453], ["H", "1a", 0.9673, 0.2961, 0.1696], ["H", "1a", 0.9789, 0.8886, 0.0448], ["Ru", "1a", 0.6365, 0.9744, 0.7775], ["C", "1a", 0.0608, 0.0989, 0.0835], ["C", "1a", 0.128, 0.9816, 0.2198], ["C", "1a", 0.1889, 0.5451, 0.7903], ["C", "1a", 0.191, 0.5508, 0.6466], ["C", "1a", 0.2491, 0.6702, 0.8335], ["C", "1a", 0.254, 0.6813, 0.5451], ["C", "1a", 0.3119, 0.8023, 0.7331], ["C", "1a", 0.3145, 0.807, 0.5877], ["C", "1a", 0.3754, 0.936, 0.7805], ["C", "1a", 0.4004, 0.0925, 0.6831], ["C", "1a", 0.4226, 0.9073, 0.9234], ["C", "1a", 0.4689, 0.2148, 0.7253], ["C", "1a", 0.4878, 0.0317, 0.9666], ["C", "1a", 0.5129, 0.1848, 0.8676], ["C", "1a", 0.7042, 0.7291, 0.2824], ["C", "1a", 0.7238, 0.5798, 0.7572], ["C", "1a", 0.7846, 0.745, 0.7406], ["C", "1a", 0.7891, 0.8785, 0.6128], ["C", "1a", 0.8507, 0.7969, 0.8487], ["C", "1a", 0.861, 0.013, 0.6389], ["C", "1a", 0.8609, 0.6145, 0.3079], ["C", "1a", 0.8905, 0.1707, 0.5286], ["C", "1a", 0.8994, 0.9601, 0.7883], ["C", "1a", 0.9261, 0.2339, 0.1153], ["C", "1a", 0.974, 0.0668, 0.8599], ["P", "1a", 0.4071, 0.3702, 0.2478], ["O", "1a", 0.0091, 0.2053, 0.7935], ["O", "1a", 0.9669, 0.6509, 0.1814], ["F", "1a", 0.259, 0.323, 0.3622], ["F", "1a", 0.3042, 0.349, 0.1256], ["F", "1a", 0.3322, 0.5662, 0.2149], ["F", "1a", 0.4806, 0.1771, 0.2793], ["F", "1a", 0.5078, 0.3922, 0.3703], ["F", "1a", 0.5521, 0.4214, 0.1324]]}}, "values": {"formation_energy_eV_per_atom": -0.443, "energy_above_hull_meV_per_atom": 112, "cohesive_energy_eV_per_atom": 4.76, "band_gap_eV": 3.49, "gap_is_direct": false, "least_direct_gap_eV": 3.53, "density_g_per_cm3": 1.74, "volume_Å3_per_atom": 8.77, "magnetic_order": "none", "covalent_groups_of_non_metals_per_formula_unit": {"C11H16NO": 1, "C2H6O": 1, "C12H10": 1, "PF6": 1}, "dimensions_of_bonding": 0, "is_polar": true, "nearest_neighbours_Å": {"H–O": 0.97, "N–H": 1.02, "H–C": 1.08, "C–O": 1.23, "C–C": 1.39, "P–F": 1.61, "Ru–C": 2.17}, "neighbours": {"N": "1 H at 1.02 Å and 2 C at 1.34 and 1.46 Å (C–N–C 120°)", "H1, H3, H4, H5, H6, H7, H8, H9, H10, H11, H12, H13, H14, H15, H16, H17, H18, H19, H20, H21, H22, H23, H24, H25, H26, H27, H28, H29, H30 and H31": "1 C at 1.08 to 1.10 Å", "H2": "1 O at 0.97 Å, facing 1 F at 1.96 Å (O–H···F 155°)", "H32": "1 N at 1.02 Å, facing 1 O at 1.94 Å (N–H···O 167°)", "Ru": "11 C at 2.17 to 2.23 Å", "C1": "1 H at 1.09 Å, 1 N at 1.46 Å and 2 C at 1.52 Å", "C2, C15, C16, C22 and C24": "3 H at 1.09 to 1.10 Å and 1 C at 1.49 to 1.52 Å", "C3, C4, C5, C6 and C8": "1 H at 1.08 Å and 2 C at 1.39 to 1.40 Å (C–C–C 119 to 121°)", "C7": "3 C (2 at 1.40 and 1 at 1.48 Å)", "C9, C17, C20 and C23": "3 C at 1.43 to 1.49 Å and 1 Ru at 2.17 to 2.23 Å", "C10, C11, C12, C13, C14, C18 and C19": "1 H at 1.08 Å, 2 C at 1.41 to 1.44 Å (C–C–C 109 to 121°) and 1 Ru at 2.17 to 2.23 Å", "C21": "2 H at 1.09 and 1.10 Å (108° apart), 1 O at 1.43 Å and 1 C at 1.51 Å (O–C–C 108°)", "C25": "1 O at 1.23 Å, 1 N at 1.34 Å and 1 C at 1.49 Å", "P": "6 F (3 at 1.61, 2 at 1.62 and 1 at 1.64 Å)", "O1": "1 C at 1.23 Å", "O2": "1 H at 0.97 Å and 1 C at 1.43 Å", "F1, F2, F3, F4, F5 and F6": "1 P at 1.61 to 1.64 Å"}, "lowest_mixture_of_other_formulas": [{"formula": "CH4", "space_group": "I-43m", "share_of_atoms": 0.441, "formation_energy_eV_per_atom": -0.258, "structure_is_from": "the Materials Project"}, {"formula": "C", "share_of_atoms": 0.279}, {"formula": "(H3O)PF6", "space_group": "P-1", "share_of_atoms": 0.108, "formation_energy_eV_per_atom": -2.203, "structure_is_by_analogy": true}, {"formula": "NH4HF2", "space_group": "Pmna", "share_of_atoms": 0.078, "formation_energy_eV_per_atom": -1.183, "structure_is_from": "the Materials Project"}, {"formula": "NH4HPO3F", "space_group": "P-1", "share_of_atoms": 0.054, "formation_energy_eV_per_atom": -1.442, "structure_is_from": "the Materials Project"}, {"formula": "(H3O)F", "space_group": "Pnma", "share_of_atoms": 0.025, "formation_energy_eV_per_atom": -1.363, "structure_is_from": "the Materials Project"}, {"formula": "Ru", "share_of_atoms": 0.015}], "energy_above_that_mixture_meV_per_atom": 112}, "measured": ["Measured at 198 K: a = 8.317 Å, b = 8.331 Å, c = 9.722 Å, α = 74.53°, β = 84.13° and γ = 80.88° (J. Chem. Soc., Dalton Trans., 2002; COD 7011044). The relaxed volume is 6.8% smaller. In the measured cell, the relaxed fractional coordinates put every atom but H within 0.17 Å of its measured place, and every H within 0.74 Å. A measured place of H is often rough, above all where it was found with X-rays, which hardly see H and put it too near the atom that it is bonded to."], "notes_on_the_results": {"notes": ["DFT reaches this structure both by itself and after a learned potential has taken the relaxation's first steps. No distortion of lower symmetry was looked for, except any that an order of spins or orbitals brings, so the crystal may be unstable against one.", "Its volume ends 7% smaller than in the measured structure from which it began. The calculation leaves out thermal and zero-point expansion.", "The strongest bonds, judged by their lengths, form separate RuC₂₃ONH₂₆, C₂H₆O and PF₆ groups, and the shortest contact between those is H–O at 1.94 Å. Between atoms other than H it is O–F at 2.87 Å.", "The formation energy is relative to N₂ molecules, H₂ molecules, hcp Ru, graphite, black P (measured enthalpies usually start from red P or else from white P, which lies higher), O₂ molecules and F₂ molecules.", "No moments survive from a start with parallel spins.", "The band gap is indirect, from the zone-boundary point k = (0.5, 0.5, 0.5) to the zone-boundary point k = (0.5, 0, 0). The least direct gap lies at the zone-boundary point k = (0.5, 0, 0). Here k is in the reciprocal axes of the conventional cell."]}, "run_times": {"relaxation_and_ground_state": ["The learned potential PET-MAD, first guess at the structure, which DFT may not use (68 atoms): 2.1 min on 4 vCPUs (AMD EPYC).", "r²SCAN+rVV10 single point, 2 runs (68 atoms, 18 k-points, spin-polarised): 18 to 23 s each on 16 vCPUs (AMD EPYC).", "r²SCAN+rVV10 relaxation, 3 runs (68 atoms): from 35 s (75 k-points, 2 steps) to 47 s (12 k-points, 13 steps) on 16 vCPUs, summing to 2.0 min.", "r²SCAN+rVV10 single point with band energies, 3 runs (68 atoms, 18 k-points): from 19 s (bands at 15 k-points) to 42 s (bands at 97 k-points) on 16 vCPUs (AMD EPYC), summing to 98 s.", "Together these used 78 vCPU-minutes."]}}